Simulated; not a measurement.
{"formula": "Sr2Co2O5", "space_group": "Cc", "property": "surface energy and band edges", "of": {"face": "(0 1 0)", "termination": "2 O, with O at 0.53 Å beneath it as cut"}, "method": {"name": "r²SCAN on a slab, with HSE06 for the band edges that are marked so", "program": "dft", "known_error": "Magnets with a gap are untested, and on ten faces of other crystals ionisation energies were on average 0.8 eV too low in r²SCAN and 0.4 eV off in HSE06, and up to 1.7 and 1.1 too low."}, "notes": ["The slab was started in the crystal's magnetic order, and no other was tried at the face.", "The band edges are the crystal's own, and leave out the face's states in the gap.", "The moments are sizes, for each element's outermost atoms, however deep those lie. Each is within a sphere whose radius is about 0.4 of its atom's shortest bond, so a change in that bond at the face changes the value by that alone.", "The cut parts a slightly buckled plane of atoms, and a face that ends in the whole plane can have very different values.", "The slab's atoms weren't shaken in DFT, so any distortion that orders the orbitals at the face may have been missed. In our tests with a U on six faces whose ions have a choice of orbitals, shaking lowered two surface energies, by 12 and 23%.", "The slab is bare and stoichiometric. A learned potential (PET-OMat) chose its cut and starting positions, from which r²SCAN relaxed it, with its middle held. A reconstruction may have been missed.", "The remaining notes are on the crystal's structure and ground state.", "A real form can lie above another if it is made at high pressure or temperature. DFT can also misrank two forms, as r²SCAN puts rutile above anatase, and hcp Co above bcc.", "r²SCAN can choose the wrong magnetic order, or give one to a crystal that really has none."], "caution": "Some of these results are doubtful; see the notes after them.", "structure": {"cell": {"a": 16.632, "b": 5.581, "c": 5.452, "beta": 108.83}, "sites": [["Sr", "4a", 0, 0.2387, 0], ["Sr", "4a", 0.2233, 0.259, 0.2214], ["Co", "4a", 0.1176, 0.2525, 0.6209], ["Co", "4a", 0.3606, 0.1919, 0.8297], ["O", "4a", 0.1053, 0.482, 0.369], ["O", "4a", 0.1184, 0.0133, 0.8527], ["O", "4a", 0.2507, 0.2918, 0.7627], ["O", "4a", 0.3604, 0.111, 0.491], ["O", "4a", 0.4668, 0.298, 0.9841]], "relaxed_in": "r²SCAN", "starting_structure": "a measured one from the Crystallography Open Database", "slab": {"atoms": 108, "thickness_A": 16.7, "surface_cell": {"a": 5.45, "b": 15.74, "gamma": 90.3}}}, "values": {"surface_energy_J_per_m2": 0.85, "ionisation_energy_eV": 4.99, "electron_affinity_eV": 4.36, "ionisation_energy_hse06_eV": 6.3, "electron_affinity_hse06_eV": 3.61, "gap_at_face_eV": 0.39, "filled_surface_states_above_valence_top_eV": 0.24, "tensile_surface_stress_averaged_over_directions_N_per_m": -0.5, "outer_atoms_move_out_from_slab_middle_A": {"O": -0.19}, "moment_within_spheres_of_topmost_atoms_μB": {"Co": 2.59}, "their_moment_within_spheres_in_the_crystal_μB": {"Co": 2.61}}, "ground_state": {"method": "r²SCAN", "program": "dft", "energy_above_hull_meV_per_atom": 33, "magnetic_order": "antiferromagnetic"}, "notes_on_the_results": {"notes": ["The cut breaks 16.3 Sr–O (2.52 to 3.10 Å) and 7.0 Co–O (1.91 to 2.09 Å) bonds per nm², besides 2.3 Sr–O (3.17 Å) contacts, for the two new faces together.", "In r²SCAN+U (U = 2.3 eV on Co) the crystal is a metal. Here it's relaxed and cut without the U, which our slabs keep only for closed shells, or for magnets with a clear gap. The slab's d or f electrons may still have settled in other orbitals than the crystal's, which isn't checked directly.", "The remaining notes are on the crystal's structure and ground state.", "The crystal's relaxation began in space group Ima2 with 18 atoms in the primitive cell, and didn't keep that symmetry.", "Another structure of this formula, one from the Materials Project in space group Cc too but with its atoms arranged differently, lies 7 meV per atom below the crystal.", "Without a U, the gap in r²SCAN of a compound with moments on an open d shell can be several times too narrow."]}, "run_times": {"this_property": ["The learned potential PET-OMat, first guess at the structure, which DFT may not use (18 atoms): 9 s on 4 vCPUs (Intel Xeon).", "The learned potential PET-OMat, screening and relaxations of candidate slabs, 3 runs (at most 96 atoms): from 2.0 min (1 face) to 6.0 min (14 faces) on 16 vCPUs (AMD EPYC), summing to 11 min.", "r²SCAN relaxation in a fixed cell, 10 runs (spin-polarised, cell with vacuum): from 2.4 min (36 atoms, 20 k-points, 7 steps) to 20 min (54 atoms, 49 k-points, 14 steps) on 16 vCPUs (AMD EPYC), summing to 69 min.", "r²SCAN single point, 24 runs (spin-polarised): from 41 s (18 atoms, 156 k-points) to 17 min (54 atoms, 70 k-points, cell with vacuum) on 16 vCPUs, summing to 2.3 h.", "r²SCAN single point (108 atoms, 35 k-points, spin-polarised, cell with vacuum): 22 min on 32 vCPUs (AMD EPYC).", "r²SCAN single point with band energies, 3 runs (spin-polarised): from 24 s (18 atoms, 72 k-points, bands at 1 k-point) to 12 min (108 atoms, 12 k-points, bands at 17 k-points, cell with vacuum) on 16 vCPUs (AMD EPYC), summing to 23 min.", "r²SCAN single point with band energies (18 atoms, 32 k-points, bands at 1 k-point, spin-polarised): 39 s on 4 vCPUs (AMD EPYC).", "HSE06 single point with band energies (18 atoms, 32 k-points, bands at 4 k-points, spin-polarised): 2.5 min on 16 vCPUs (AMD EPYC).", "HSE06 single point, with its SCF unconverged, 3 runs (72 atoms, spin-polarised, cell with vacuum): from 15 min to 28 min (both of those: 4 k-points) on 32 vCPUs (AMD EPYC), summing to 60 min.", "HSE06 single point, with its SCF unconverged, 2 runs (36 atoms, spin-polarised, cell with vacuum): 5.3 min (12 k-points) and 6.3 min (16 k-points) on 16 vCPUs (AMD EPYC).", "HSE06 single point (72 atoms, 6 k-points, spin-polarised, cell with vacuum): 2.6 h on 32 vCPUs (AMD EPYC).", "HSE06 single point, 2 runs (36 atoms, spin-polarised, cell with vacuum): 4.3 h (16 k-points) and 4.5 h (12 k-points) on 16 vCPUs (AMD EPYC).", "Together these used 334 vCPU-hours.", "These runs were for 4 cuts of its faces together."]}}